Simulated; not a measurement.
{"formula": "Ti3V2O9", "space_group": "C2/c", "property": "band gap and magnetic moments under pressure", "method": {"name": "r²SCAN+U (U = 1.4 eV on Ti and 1 eV on V), from cells of slightly less and more volume with the shape and atoms relaxed, at 0 K", "program": "dft", "known_error": "In our tests of r²SCAN on nine mostly stiff crystals without moments, the gap's dE/d ln V was on average 1.0 eV from the measured one and its dE/dP 7 meV per GPa, though a soft crystal's error per GPa can be many times that, and those tests say nothing of a magnet's slopes."}, "notes": ["The remaining notes are on the crystal's structure and ground state.", "In our tests on oxides, the gap in r²SCAN with a U missed measured ones by 0.5 eV on average, and was about as often too wide as too narrow.", "r²SCAN+U can choose the wrong magnetic order, or give one to a crystal that really has none."], "caution": "Some of these results are doubtful; see the notes after them.", "values": {"gap_slope_with_pressure_meV_per_GPa": -3.9, "gap_slope_with_log_volume_eV": 0.85, "least_direct_gap_slope_with_log_volume_eV": 0.85, "log_moment_slope_with_log_volume": 0.29, "hydrostatic_bulk_modulus_GPa": 219}, "structure": {"cell": {"a": 16.96, "b": 5.032, "c": 7.075, "beta": 105.66}, "sites": [["Ti", "4a", 0, 0, 0], ["Ti", "8f", 0.2156, 0.0027, 0.076], ["V", "8f", 0.0749, 0.5004, 0.3953], ["O", "4e", 0, 0.8206, 0.25], ["O", "8f", 0.0442, 0.3402, 0.1261], ["O", "8f", 0.1082, 0.1436, 0.521], ["O", "8f", 0.1767, 0.33, 0.9332], ["O", "8f", 0.2263, 0.1734, 0.3209]], "relaxed_in": "r²SCAN+U (U = 1.4 eV on Ti and 1 eV on V)", "starting_structure": "a calculated one from the Open Quantum Materials Database"}, "ground_state": {"method": "r²SCAN+U", "program": "dft", "energy_above_hull_meV_per_atom": 14, "band_gap_eV": 1.17, "magnetic_order": "antiferromagnetic"}, "notes_on_the_results": {"notes": ["With 2% less and more volume (steps of 0.02 in ln V), and the shape and atoms relaxed, in the same magnetic order, the pressure changes by +4.55 and −4.20 GPa, which is a bulk modulus of 219 GPa. Each 1% of volume changes a by 0.31%, b by 0.29% and c by 0.37%, and the angles too.", "The r²SCAN+U gap changes by −17 meV when squeezed and by +17 meV when stretched, so dE/d ln V is 0.85 eV and dE/dP is −3.9 meV per GPa.", "The gap stays direct, so the least direct gap has nearly the same slope.", "The integral of the spin density's size, which is 0.29 μB per atom, changes by −0.58% when squeezed and by +0.57% when stretched, so d ln m/d ln V is 0.29.", "A slope of under 1 eV in the volume is within the method's error, so even its sign is unsure."]}, "run_times": {"this_property": ["r²SCAN+U relaxation in a fixed cell, 7 runs (28 atoms, 144 k-points, spin-polarised): from 85 s (2 steps) to 3.7 min (6 steps) on 16 vCPUs (AMD EPYC), summing to 18 min.", "r²SCAN+U single point with band energies, 3 runs (28 atoms, 144 k-points, bands at 41 k-points, spin-polarised): 61 to 68 s each on 16 vCPUs (AMD EPYC), summing to 3.2 min.", "Together these used 5.7 vCPU-hours."]}}